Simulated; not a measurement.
{"material": "amorphous B₀.₉Nb₀.₁O₁.₆ on GaN", "family": "amorphous insulators on GaN and silicon carbide", "design": {"channel": "GaN", "host": "B", "guest": "Nb", "share": 0.1, "nitrogen": 0}, "what": "one cell of amorphous B₀.₉Nb₀.₁O₁.₆", "formula": "Nb5B45O80", "method": "Quenched from the melt with the learned potential PET-MAD, which also gave the vibrations, and relaxed with its cell in r²SCAN (our DFT code). The gap with vibrations is from one snapshot, so its difference from the gap at rest is noisy. A gap is at Γ. It passes over one filled level for every 20 anions, and up to as many empty ones that are spread over fewer than ten atoms. The optical permittivity is from r²SCAN in VASP.", "check_against_measurements": {"summary": "Barriers for holes were compared with 18 photoemission values from three groups, mostly of simple oxides on GaN. A change of insulator within one group's values was 0.63 eV off, against 1.03 eV for predicting no change, but among the metal oxides alone it was hardly better than predicting no change. Barriers for electrons failed the same check (1.6 eV off, no better than no change), and oxynitrides, the interface's own dipole and the other properties are unchecked.", "properties": {"barrier for holes": {"bar": "missed, with an error in a change of 0.63 eV, where 0.5 was allowed and predicting no change gives 1.03", "least_change_taken_as_resolved": "0.65 eV"}}, "failed": {"barrier for electrons": "an error in a change of 1.63 eV, against a bar of 0.50 and 1.60 for predicting no change"}}, "known_limit": "Against 12 measured cases on GaN and SiC, ten of this method's conduction edges were within about 0.8 eV, as often high as low. MgO's was about 3 eV too low, and that of an oxide of Al and Ti 1.5 eV too high. So a change in the barrier for electrons between insulators was no better than predicting none.", "caveats": ["By our own rule, a cell is partly crystallised if its cations' strongest Bragg peak is over half a perfect crystal's. Glassy ones have 0.15 to 0.4 of it, and some lie between.", "The hybrid's gaps of these glasses can miss those of real films by about 2 eV either way. Silica's is 9.9 eV against a measured 8.9 (Afanas'ev and Stesmans, 2000), and MgO's barriers on GaN are 2.3 eV for holes and 0.1 for electrons, against a measured 1.2 and 2.8 (Supardan and colleagues, 2019)."], "quench_ps": 13.8, "partly_crystallised": false, "density_g_cm3": 1.93, "optical_permittivity_zz": 2.189, "gap_ev": {"r2scan": 4.626, "hse06": 5.798, "dielectric_dependent_pbe0": 8.696, "dielectric_dependent_pbe0_with_vibrations": 8.095}, "cations": {"B": {"anions_around": 3.0, "median_bond_angstrom": 1.366}, "Nb": {"anions_around": 5.6, "median_bond_angstrom": 1.924}}, "largest_force_left_ev_angstrom": 0.08, "structure_from_learned_potential": {"lattice_angstrom": [[12.609, 0.0, 0.0], [0.0, 12.609, 0.0], [0.0, 0.0, 12.609]], "sites_fractional": [["O", 0.369, 0.2473, 0.9093], ["O", 0.5463, 0.1303, 0.6661], ["O", 0.3282, 0.1368, 0.258], ["B", 0.9485, 0.6686, 0.6979], ["B", 0.3946, 0.1519, 0.8669], ["B", 0.71, 0.2903, 0.7192], ["O", 0.7452, 0.1599, 0.257], ["O", 0.8526, 0.3708, 0.347], ["Nb", 0.0542, 0.6089, 0.2339], ["O", 0.7773, 0.9914, 0.084], ["O", 0.3256, 0.5477, 0.0835], ["B", 0.6611, 0.8624, 0.386], ["O", 0.5263, 0.806, 0.6673], ["O", 0.2279, 0.1517, 0.6021], ["Nb", 0.6191, 0.0799, 0.7903], ["O", 0.3126, 0.1001, 0.8197], ["O", 0.5953, 0.6295, 0.6621], ["O", 0.671, 0.956, 0.7236], ["B", 0.087, 0.9272, 0.0854], ["O", 0.6905, 0.3813, 0.9472], ["O", 0.0516, 0.8552, 0.0131], ["O", 0.9629, 0.3358, 0.2007], ["B", 0.4749, 0.1894, 0.611], ["O", 0.195, 0.6757, 0.5188], ["O", 0.4689, 0.2976, 0.6192], ["Nb", 0.2978, 0.5609, 0.2315], ["O", 0.9673, 0.5905, 0.6264], ["B", 0.0542, 0.3363, 0.7413], ["O", 0.0403, 0.2939, 0.8396], ["O", 0.6773, 0.6887, 0.2754], ["B", 0.9375, 0.6802, 0.8881], ["O", 0.6522, 0.9485, 0.3224], ["B", 0.5608, 0.1604, 0.0888], ["B", 0.7687, 0.4074, 0.4032], ["Nb", 0.7522, 0.0271, 0.2331], ["B", 0.4964, 0.5817, 0.6663], ["O", 0.0194, 0.4375, 0.7215], ["B", 0.7423, 0.8748, 0.7093], ["B", 0.8833, 0.6871, 0.0768], ["O", 0.8866, 0.9805, 0.2889], ["B", 0.9658, 0.4831, 0.6402], ["B", 0.948, 0.866, 0.7147], ["B", 0.3393, 0.2055, 0.3407], ["O", 0.4041, 0.1398, 0.5463], ["B", 0.5302, 0.3767, 0.6621], ["O", 0.7951, 0.6963, 0.138], ["O", 0.9827, 0.6762, 0.1194], ["O", 0.1503, 0.5076, 0.1942], ["B", 0.1692, 0.626, 0.4266], ["O", 0.2054, 0.9623, 0.7558], ["O", 0.7067, 0.4887, 0.3673], ["O", 0.3029, 0.8658, 0.1926], ["O", 0.6271, 0.3587, 0.7065], ["B", 0.3158, 0.521, 0.9799], ["O", 0.0544, 0.8972, 0.3237], ["B", 0.3864, 0.1128, 0.1697], ["B", 0.602, 0.3294, 0.9818], ["B", 0.2702, 0.7001, 0.9049], ["B", 0.968, 0.3135, 0.9162], ["B", 0.3005, 0.1658, 0.5244], ["B", 0.7939, 0.3623, 0.972], ["B", 0.6044, 0.6927, 0.3559], ["O", 0.367, 0.6966, 0.24], ["O", 0.9412, 0.5122, 0.2595], ["O", 0.1249, 0.8513, 0.4886], ["B", 0.2833, 0.7622, 0.2125], ["O", 0.3931, 0.4527, 0.2698], ["O", 0.7113, 0.7745, 0.6818], ["O", 0.1121, 0.2846, 0.6659], ["O", 0.0718, 0.6458, 0.3801], ["O", 0.4153, 0.2815, 0.3438], ["B", 0.1066, 0.0013, 0.7361], ["O", 0.014, 0.9661, 0.155], ["O", 0.8676, 0.6819, 0.9706], ["O", 0.6162, 0.2367, 0.0366], ["O", 0.9012, 0.6444, 0.7935], ["B", 0.9162, 0.4066, 0.269], ["B", 0.0386, 0.8544, 0.423], ["O", 0.024, 0.9337, 0.7469], ["O", 0.6829, 0.0348, 0.9244], ["O", 0.8458, 0.8983, 0.7267], ["O", 0.8043, 0.3085, 0.6701], ["O", 0.3906, 0.9428, 0.7462], ["B", 0.6927, 0.0292, 0.0294], ["O", 0.4085, 0.6438, 0.6768], ["O", 0.867, 0.3484, 0.8926], ["B", 0.7772, 0.7097, 0.2432], ["O", 0.2932, 0.5953, 0.9048], ["B", 0.2808, 0.9519, 0.1314], ["O", 0.7046, 0.2025, 0.7842], ["O", 0.4853, 0.4748, 0.6595], ["B", 0.8503, 0.8073, 0.401], ["O", 0.2709, 0.1917, 0.4242], ["O", 0.5559, 0.6009, 0.387], ["O", 0.2041, 0.7492, 0.9764], ["B", 0.0993, 0.7723, 0.9631], ["O", 0.6112, 0.0627, 0.1002], ["B", 0.61, 0.7372, 0.6693], ["O", 0.0846, 0.1042, 0.7103], ["O", 0.3603, 0.0249, 0.1136], ["B", 0.4029, 0.3446, 0.9401], ["O", 0.7478, 0.3613, 0.4996], ["O", 0.1883, 0.708, 0.2086], ["B", 0.9295, 0.3283, 0.099], ["O", 0.8573, 0.7468, 0.3087], ["O", 0.8269, 0.3595, 0.0755], ["O", 0.3158, 0.762, 0.8296], ["O", 0.4663, 0.179, 0.1363], ["O", 0.2422, 0.5648, 0.3771], ["O", 0.1869, 0.968, 0.0821], ["O", 0.5806, 0.7891, 0.3993], ["O", 0.9962, 0.2955, 0.0201], ["O", 0.0416, 0.7105, 0.8952], ["B", 0.4471, 0.383, 0.3332], ["B", 0.5997, 0.5017, 0.3787], ["O", 0.9398, 0.828, 0.4576], ["B", 0.8207, 0.3651, 0.5793], ["B", 0.9849, 0.9475, 0.2565], ["O", 0.3259, 0.4192, 0.9468], ["B", 0.3052, 0.0026, 0.7727], ["O", 0.2757, 0.8218, 0.5946], ["O", 0.9089, 0.4263, 0.567], ["O", 0.7556, 0.8428, 0.4385], ["B", 0.1424, 0.1806, 0.6604], ["O", 0.5063, 0.3728, 0.9576], ["O", 0.4948, 0.1113, 0.8726], ["Nb", 0.3783, 0.7937, 0.6979], ["O", 0.9769, 0.7695, 0.6737], ["B", 0.1938, 0.7825, 0.5343], ["O", 0.5384, 0.4126, 0.3824]]}, "structure_after_r2scan": {"lattice_angstrom": [[12.003, 0.287, -0.694], [0.287, 12.101, 0.708], [-0.694, 0.708, 13.303]], "sites_fractional": [["O", 0.3213, 0.2715, 0.905], ["O", 0.5366, 0.1439, 0.6563], ["O", 0.2969, 0.1805, 0.2685], ["B", 0.8935, 0.6637, 0.7082], ["B", 0.3684, 0.1948, 0.8524], ["B", 0.7035, 0.2663, 0.7179], ["O", 0.6881, 0.1569, 0.252], ["O", 0.92, 0.3107, 0.3402], ["Nb", 0.0873, 0.5945, 0.2504], ["O", 0.6932, 0.9895, 0.1076], ["O", 0.3342, 0.5529, 0.0963], ["B", 0.7079, 0.8248, 0.3885], ["O", 0.5319, 0.8357, 0.6837], ["O", 0.1536, 0.1941, 0.5674], ["Nb", 0.5886, 0.0788, 0.7941], ["O", 0.2928, 0.1245, 0.8104], ["O", 0.6038, 0.6509, 0.6757], ["O", 0.6866, 0.9675, 0.7524], ["B", 0.0554, 0.9305, 0.0668], ["O", 0.6599, 0.3902, 0.9453], ["O", 0.0181, 0.8668, 0.993], ["O", 0.9889, 0.3325, 0.1815], ["B", 0.4482, 0.2151, 0.6173], ["O", 0.2771, 0.6808, 0.5041], ["O", 0.4496, 0.3281, 0.6176], ["Nb", 0.3456, 0.5548, 0.24], ["O", 0.8605, 0.593, 0.6393], ["B", 0.9978, 0.3243, 0.7486], ["O", 0.0061, 0.269, 0.8438], ["O", 0.7274, 0.6553, 0.2844], ["B", 0.9239, 0.6767, 0.8935], ["O", 0.6703, 0.9256, 0.3391], ["B", 0.5017, 0.182, 0.0856], ["B", 0.8379, 0.3346, 0.3981], ["Nb", 0.7352, 0.0245, 0.2413], ["B", 0.5027, 0.6042, 0.689], ["O", 0.9446, 0.4279, 0.7311], ["B", 0.7597, 0.8962, 0.7191], ["B", 0.9009, 0.6687, 0.0786], ["O", 0.895, 0.0071, 0.2692], ["B", 0.8758, 0.4811, 0.6506], ["B", 0.9612, 0.8543, 0.7033], ["B", 0.3238, 0.2235, 0.3569], ["O", 0.3503, 0.1704, 0.5846], ["B", 0.5252, 0.394, 0.6638], ["O", 0.8166, 0.677, 0.1395], ["O", 0.0101, 0.6561, 0.1197], ["O", 0.1938, 0.4907, 0.2306], ["B", 0.2455, 0.6197, 0.4257], ["O", 0.239, 0.9689, 0.7287], ["O", 0.7648, 0.4242, 0.3648], ["O", 0.3139, 0.8783, 0.1986], ["O", 0.6332, 0.3598, 0.698], ["B", 0.2973, 0.5381, 0.9991], ["O", 0.0826, 0.9295, 0.2846], ["B", 0.3425, 0.1542, 0.1843], ["B", 0.5654, 0.3471, 0.9772], ["B", 0.2709, 0.7368, 0.9095], ["B", 0.9441, 0.2978, 0.9174], ["B", 0.251, 0.1982, 0.5256], ["B", 0.7706, 0.3626, 0.9694], ["B", 0.662, 0.6478, 0.3628], ["O", 0.4072, 0.6996, 0.2308], ["O", 0.9799, 0.4869, 0.2745], ["O", 0.2026, 0.861, 0.4292], ["B", 0.3089, 0.7664, 0.2142], ["O", 0.4461, 0.4304, 0.276], ["O", 0.7257, 0.7992, 0.6817], ["O", 0.0475, 0.2856, 0.6713], ["O", 0.1336, 0.6204, 0.388], ["O", 0.4257, 0.2642, 0.3849], ["B", 0.1226, 0.986, 0.7115], ["O", 0.9756, 0.9668, 0.1241], ["O", 0.8687, 0.6647, 0.978], ["O", 0.5745, 0.2537, 0.0453], ["O", 0.8734, 0.6409, 0.8078], ["B", 0.96, 0.3772, 0.2651], ["B", 0.0987, 0.8684, 0.378], ["O", 0.0676, 0.8914, 0.7104], ["O", 0.6123, 0.014, 0.9354], ["O", 0.8716, 0.9177, 0.725], ["O", 0.785, 0.2476, 0.6566], ["O", 0.4273, 0.9838, 0.7686], ["B", 0.6059, 0.0264, 0.0336], ["O", 0.4175, 0.6688, 0.7181], ["O", 0.8341, 0.3373, 0.8943], ["B", 0.8191, 0.6829, 0.2406], ["O", 0.2775, 0.6245, 0.9247], ["B", 0.2568, 0.9684, 0.1425], ["O", 0.6954, 0.1881, 0.7991], ["O", 0.4838, 0.4983, 0.6734], ["B", 0.9154, 0.7805, 0.3793], ["O", 0.244, 0.2196, 0.4226], ["O", 0.6166, 0.5502, 0.3912], ["O", 0.1933, 0.8005, 0.9488], ["B", 0.0805, 0.7947, 0.9469], ["O", 0.5126, 0.0736, 0.0682], ["B", 0.6199, 0.7611, 0.6801], ["O", 0.0707, 0.0884, 0.6968], ["O", 0.3028, 0.0683, 0.1383], ["B", 0.3567, 0.3669, 0.9397], ["O", 0.8311, 0.2696, 0.4878], ["O", 0.2142, 0.7057, 0.2167], ["B", 0.9344, 0.3265, 0.0887], ["O", 0.915, 0.7205, 0.2947], ["O", 0.8228, 0.362, 0.0669], ["O", 0.3437, 0.7899, 0.8519], ["O", 0.4235, 0.2168, 0.1444], ["O", 0.3237, 0.5628, 0.383], ["O", 0.1619, 0.9588, 0.0802], ["O", 0.6372, 0.741, 0.4065], ["O", 0.9923, 0.2862, 0.0162], ["O", 0.0269, 0.7204, 0.8915], ["B", 0.4868, 0.35, 0.3543], ["B", 0.6581, 0.4446, 0.3856], ["O", 0.013, 0.8171, 0.4199], ["B", 0.8128, 0.314, 0.5745], ["B", 0.9853, 0.9693, 0.2262], ["O", 0.2787, 0.4342, 0.9721], ["B", 0.3226, 0.0319, 0.7702], ["O", 0.2956, 0.8369, 0.5939], ["O", 0.8244, 0.4255, 0.5764], ["O", 0.8205, 0.8047, 0.4194], ["B", 0.0945, 0.1885, 0.6485], ["O", 0.4647, 0.4003, 0.9403], ["O", 0.4768, 0.1855, 0.8388], ["Nb", 0.3849, 0.824, 0.7194], ["O", 0.9523, 0.751, 0.6747], ["B", 0.2555, 0.7904, 0.5091], ["O", 0.5912, 0.3575, 0.4028]]}, "run_times": ["r²SCAN and HSE06 on the channel's crystal in our DFT code (4 atoms): 11 s on 16 vCPUs (Intel Xeon).", "melt, quench and vibrations of the glass with PET-MAD, 6 runs (130 atoms): 2,353 to 3,696 s each on 4 vCPUs (AMD EPYC).", "r²SCAN relaxation of the glass in our DFT code, 6 runs (130 atoms): 389 to 1,082 s each on 16 vCPUs (AMD EPYC, Intel Xeon).", "levels of the glass in our DFT code, once with HSE06 and twice with dielectric-dependent PBE0, 6 runs (130 atoms): 243 to 851 s each on 16 vCPUs (AMD EPYC, Intel Xeon).", "melt and quench of the insulator on the channel with PET-MAD, 10 runs (307 atoms): 897 to 2,189 s each on 16 vCPUs (AMD EPYC, Intel Xeon).", "r²SCAN relaxation of the stack in our DFT code, 10 runs (397 atoms): 556 to 1,227 s each on 16 vCPUs (AMD EPYC, Intel Xeon)."]}